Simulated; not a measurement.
{"material": "amorphous SiO₂/largely crystalline HfO₂ with an oxide layer of 50% Al and 50% Ti, at 3.6×10¹⁴ cations/cm²", "family": "thinner and thicker dipole layers between amorphous silica and largely crystalline hafnia", "design": {"dopant": "Al", "codopant": "Ti", "share": 50, "cations": 4}, "added_cations_1e14_per_cm2": {"Al": 1.81, "Ti": 1.81}, "method": "Learned potentials made this structure. NEP89 quenched the two films, and PET-MAD relaxed them, and then, with every mass set to 25 u, melted the middle of the stack at 5000 K, held it at 3200 K for 4.5 ps, cooled it to 1400 K in 9 ps and then to 100 K, and relaxed it. r²SCAN at 500 eV (PAW, Γ point, dipole correction) then relaxed it for up to 12 steps, towards 0.12 eV/Å. Atoms tagged 0 stayed where the potentials put them, and those tagged 2 moved as one body. The undoped stacks' and crystalline oxides' values were calculated beforehand in the DFT code, with the same PAW files. A threshold shift is the vacuum step of a blank, which is the same stack with a layer of HfO₂, less this stack's. The blank's layer has as many cations as this one. What HSE06 adds to the blank is taken from a blank with eight. No cell was tested for whether bonds still join the silica to the hafnia.", "check_against_measurements": "At this dose the method failed its check. With La, Al and Y, mean shifts from the blank were 0.165 V off, where predicting no shift gives 0.166, though the three came out in the measured order. From the stack with no layer, which wasn't the check's zero, they were 0.05 V off. The measured values were interpolated or scaled from other doses, and the other elements and quantities are unchecked at this one. Measured with Al alone, in other stacks: +40 mV for each 10¹⁴/cm² (Suarez-Segovia et al., IEEE Electron Device Letters), and +0.12 V for 0.56 nm of its oxide (Zheng et al., IEEE Transactions on Electron Devices, 2022). Measured with Ti alone, in other stacks: about +0.25 V for 1 nm of its oxide (Maeng et al., Applied Physics Letters 96, 082905, 2010).", "limits": "There is no silicon channel, gate metal or fixed charge, and the layer was put at the interface by hand. The potentials have no explicit long-range electrostatics. PET-MAD's energies favour large dipoles more than r²SCAN's do, so it probably exaggerates differences between layers. The slab's free faces can set its gap. The melt's height is fixed by an assumed volume for each oxide, which the added thickness mostly repeats.", "note": "This is one small glass. Its step scatters from glass to glass by 0.6 to 1.2 V, depending on the layer, so only the mean of many is a prediction. A state's shares are as the DFT code divides it among the atoms, and another division would give other shares.", "zero_of_the_shifts": "The blank only adds HfO₂ to HfO₂, which should shift nothing, yet its vacuum step lies 0.21 ± 0.05 V from that of the stack with no layer, for an unknown cause. So the zero of these shifts is unsure by about that much, and those from the blank were mostly more negative than the measured ones.", "threshold_shift_of_all_cells_V": {"mean": 0.027, "standard_error": 0.071, "cells": 127, "mean_from_the_stack_with_no_layer": 0.244}, "r2SCAN": {"vacuum_step_hafnia_less_silica_eV": -1.462, "slab_gap_eV": 3.06, "highest_filled_state_shares": {"Si": 0.0, "O": 0.95, "Hf": 0.04, "Al": 0.0, "Ti": 0.0}, "lowest_empty_state_shares": {"Si": 0.01, "O": 0.21, "Hf": 0.03, "Al": 0.0, "Ti": 0.75}, "threshold_shift_V": -0.401, "largest_force_left_eV_per_angstrom": 0.273, "dopants": {"Al": {"effective_coordination_number": 4.75, "oxygen_bond_angstrom": 1.843, "share_of_its_oxygens_on_Si": 0.6, "share_of_its_oxygens_on_Hf": 0.6}, "Ti": {"effective_coordination_number": 5.12, "oxygen_bond_angstrom": 1.929, "share_of_its_oxygens_on_Si": 0.27, "share_of_its_oxygens_on_Hf": 0.91}}, "Si_O_Si_bridges": 42, "oxygens_on_one_Si": 12, "O_O_bonds": 0}, "structure_from_the_learned_potentials": {"cell_angstrom": [10.5, 10.5, 28.0], "elements": "Si O Si O O O O O O Si O O O O Si Si O Si O Si O O O O Si O Si Si O O Si O O Si Si Si O O O Si O Si O O O Si Si Si Si O O O O O O O O O O O Si Si O O Si O O Si O O O O Hf O O O O O O O O O O O Hf Hf Hf O Hf O O O O O Hf Hf O O Hf O Hf O O O Hf O O O O Hf Hf O O Hf O O O O Hf Hf O O Hf Hf O O Hf O O Hf O O O Hf Hf O O O Hf O Hf O Hf O O Al O O O Ti O O Al O Ti", "tags": "11101010110010101110000110000110000010011010110111100110111000100001110011112122211211121222111221212222121122212221211121121112211112211221222211111111111", "positions_angstrom": [[4.615, 0.155, 12.754], [10.284, 0.942, 10.477], [6.003, 7.99, 11.818], [9.895, 1.526, 6.428], [8.276, 1.914, 11.933], [2.95, 8.216, 5.705], [6.419, 8.348, 16.337], [3.954, 6.67, 9.13], [1.19, 8.473, 18.205], [8.967, 0.566, 11.336], [7.539, 0.433, 5.659], [5.524, 9.154, 5.63], [1.395, 7.369, 12.165], [8.316, 4.594, 8.071], [9.464, 9.429, 14.036], [4.426, 3.384, 8.953], [3.69, 0.612, 11.487], [6.978, 5.297, 8.793], [1.875, 2.401, 10.661], [0.412, 2.685, 6.97], [1.203, 8.597, 7.617], [1.874, 0.763, 8.595], [1.94, 2.366, 6.554], [7.39, 5.497, 10.348], [8.252, 6.314, 11.452], [10.326, 4.081, 6.405], [7.068, 9.426, 6.1], [8.041, 10.284, 8.7], [0.317, 2.795, 8.599], [6.366, 6.764, 8.27], [6.284, 2.081, 15.534], [9.375, 7.399, 7.651], [2.1, 6.208, 7.2], [9.219, 7.242, 6.033], [4.06, 9.236, 6.36], [2.875, 1.327, 7.405], [7.436, 2.129, 14.449], [3.12, 4.274, 8.625], [8.546, 5.795, 5.708], [6.988, 2.292, 12.851], [5.301, 9.174, 12.708], [1.636, 7.568, 6.427], [7.635, 7.826, 11.562], [5.764, 4.244, 8.6], [5.901, 1.131, 12.674], [3.28, 2.212, 11.425], [8.265, 1.59, 6.536], [5.107, 7.727, 8.828], [0.66, 6.941, 10.788], [4.409, 2.987, 10.525], [7.893, 10.339, 10.307], [0.289, 7.352, 5.5], [3.415, 0.221, 6.361], [9.809, 6.146, 11.125], [5.465, 8.288, 10.304], [9.588, 9.929, 8.364], [8.15, 5.658, 12.938], [3.078, 7.79, 14.758], [9.37, 10.07, 12.548], [7.849, 1.303, 8.115], [10.303, 8.498, 8.414], [2.657, 5.803, 8.674], [1.546, 6.012, 9.824], [7.112, 9.356, 7.732], [8.732, 4.411, 6.527], [4.313, 8.902, 7.911], [8.168, 8.371, 5.499], [0.932, 1.675, 9.6], [6.328, 0.832, 16.568], [0.143, 8.232, 9.96], [4.19, 2.051, 8.051], [7.878, 3.098, 6.034], [4.843, 7.359, 15.496], [9.631, 0.814, 16.977], [9.081, 6.35, 16.595], [9.424, 7.74, 13.961], [0.816, 4.229, 22.5], [4.794, 2.556, 15.096], [4.317, 4.23, 22.5], [0.817, 9.478, 22.501], [9.569, 1.82, 20.491], [4.415, 0.657, 18.88], [4.218, 3.039, 18.009], [7.817, 9.477, 22.5], [7.851, 9.813, 16.94], [4.349, 4.255, 16.342], [6.013, 7.274, 18.341], [4.318, 9.478, 22.5], [2.625, 6.99, 18.34], [6.068, 9.795, 20.681], [6.066, 1.822, 20.491], [9.568, 9.795, 20.68], [7.687, 0.597, 18.775], [2.798, 5.573, 16.821], [1.045, 4.451, 16.7], [2.567, 8.328, 22.071], [4.314, 7.038, 22.438], [2.454, 3.245, 15.7], [9.568, 3.078, 22.073], [7.559, 5.112, 15.096], [4.318, 5.663, 20.97], [7.82, 4.228, 22.501], [7.82, 7.036, 22.441], [4.319, 1.788, 22.447], [9.578, 7.369, 18.291], [2.567, 4.547, 20.682], [0.745, 5.876, 18.487], [3.736, 0.383, 14.094], [9.568, 4.542, 20.678], [6.068, 3.078, 22.074], [9.568, 8.327, 22.072], [9.609, 3.752, 16.824], [0.818, 7.036, 22.444], [4.319, 0.416, 20.975], [2.562, 7.074, 20.487], [4.326, 6.077, 19.01], [0.818, 1.787, 22.446], [4.161, 7.928, 17.362], [7.801, 4.74, 17.162], [1.279, 7.602, 14.093], [2.569, 1.825, 20.492], [6.346, 3.731, 12.723], [9.647, 2.217, 18.348], [2.568, 3.08, 22.075], [0.536, 9.436, 14.567], [9.675, 8.863, 16.959], [2.705, 1.676, 18.324], [6.069, 4.545, 20.682], [6.068, 7.071, 20.489], [6.112, 1.914, 18.428], [7.758, 8.415, 18.515], [2.171, 0.488, 16.783], [7.836, 3.175, 18.606], [7.819, 0.413, 20.973], [0.817, 5.665, 20.971], [0.789, 0.629, 18.894], [5.84, 5.787, 17.023], [7.818, 1.786, 22.443], [0.819, 0.415, 20.974], [7.828, 5.936, 18.817], [7.82, 5.662, 20.971], [9.571, 7.07, 20.489], [6.068, 8.328, 22.07], [2.569, 9.799, 20.683], [5.678, 6.711, 12.764], [6.386, 5.244, 13.564], [8.289, 9.936, 14.96], [1.122, 3.074, 18.19], [6.37, 3.292, 16.658], [0.664, 10.107, 17.303], [4.924, 5.418, 14.757], [3.054, 2.79, 12.906], [3.22, 2.047, 14.449], [0.476, 5.755, 14.884], [9.101, 6.083, 14.66]]}, "structure_after_r2SCAN": {"cell_angstrom": [10.5, 10.5, 28.0], "elements": "Si O Si O O O O O O Si O O O O Si Si O Si O Si O O O O Si O Si Si O O Si O O Si Si Si O O O Si O Si O O O Si Si Si Si O O O O O O O O O O O Si Si O O Si O O Si O O O O Hf O O O O O O O O O O O Hf Hf Hf O Hf O O O O O Hf Hf O O Hf O Hf O O O Hf O O O O Hf Hf O O Hf O O O O Hf Hf O O Hf Hf O O Hf O O Hf O O O Hf Hf O O O Hf O Hf O Hf O O Al O O O Ti O O Al O Ti", "tags": "11101010110010101110000110000110000010011010110111100110111000100001110011112122211211121222111221212222121122212221211121121112211112211221222211111111111", "positions_angstrom": [[4.724, 0.132, 12.638], [10.325, 0.886, 10.388], [6.134, 8.006, 11.725], [9.895, 1.526, 6.428], [8.376, 1.927, 11.786], [2.95, 8.216, 5.705], [6.685, 8.184, 15.947], [3.954, 6.67, 9.13], [1.728, 8.624, 17.408], [9.032, 0.543, 11.255], [7.539, 0.433, 5.659], [5.524, 9.154, 5.63], [1.443, 7.374, 12.086], [8.316, 4.594, 8.071], [9.599, 9.388, 13.891], [4.426, 3.384, 8.953], [3.676, 0.505, 11.441], [6.967, 5.301, 8.745], [1.864, 2.378, 10.697], [0.412, 2.685, 6.97], [1.203, 8.597, 7.617], [1.874, 0.763, 8.595], [1.94, 2.366, 6.554], [7.361, 5.542, 10.295], [8.315, 6.32, 11.33], [10.326, 4.081, 6.405], [7.068, 9.426, 6.1], [8.041, 10.284, 8.7], [0.317, 2.795, 8.599], [6.349, 6.756, 8.199], [6.322, 1.942, 15.307], [9.375, 7.399, 7.651], [2.1, 6.208, 7.2], [9.219, 7.242, 6.033], [4.06, 9.236, 6.36], [2.875, 1.327, 7.405], [7.442, 1.969, 14.196], [3.12, 4.274, 8.625], [8.546, 5.795, 5.708], [7.036, 2.263, 12.632], [5.468, 9.148, 12.702], [1.636, 7.568, 6.427], [7.744, 7.849, 11.446], [5.764, 4.244, 8.6], [5.958, 1.12, 12.314], [3.26, 2.122, 11.461], [8.265, 1.59, 6.536], [5.105, 7.714, 8.788], [0.683, 6.937, 10.74], [4.355, 2.949, 10.533], [7.9, 10.309, 10.301], [0.289, 7.352, 5.5], [3.415, 0.221, 6.361], [9.854, 6.089, 11.015], [5.506, 8.278, 10.259], [9.588, 9.929, 8.364], [8.201, 5.678, 12.803], [3.187, 7.788, 14.449], [9.536, 10.047, 12.423], [7.849, 1.303, 8.115], [10.303, 8.498, 8.414], [2.657, 5.803, 8.674], [1.556, 5.988, 9.808], [7.112, 9.356, 7.732], [8.732, 4.411, 6.527], [4.313, 8.902, 7.911], [8.168, 8.371, 5.499], [0.955, 1.684, 9.587], [6.384, 0.677, 16.318], [0.141, 8.235, 9.956], [4.19, 2.051, 8.051], [7.878, 3.098, 6.034], [5.082, 7.566, 14.824], [9.834, 0.8, 16.556], [9.225, 6.297, 16.328], [9.598, 7.708, 13.802], [1.012, 4.2, 22.159], [4.828, 2.489, 14.984], [4.514, 4.201, 22.159], [1.014, 9.45, 22.16], [9.766, 1.791, 20.15], [4.538, 0.644, 18.527], [4.449, 3.079, 17.851], [8.014, 9.448, 22.159], [7.984, 9.745, 16.705], [4.514, 4.27, 16.169], [6.124, 7.166, 17.904], [4.515, 9.449, 22.159], [2.844, 7.058, 17.943], [6.265, 9.766, 20.34], [6.262, 1.793, 20.15], [9.765, 9.766, 20.339], [7.919, 0.556, 18.446], [2.94, 5.564, 16.574], [1.197, 4.46, 16.554], [2.763, 8.299, 21.73], [4.511, 7.009, 22.097], [2.602, 3.239, 15.707], [9.765, 3.049, 21.732], [7.762, 4.923, 14.892], [4.514, 5.634, 20.629], [8.016, 4.2, 22.16], [8.017, 7.008, 22.1], [4.516, 1.759, 22.106], [9.615, 7.286, 18.055], [2.764, 4.518, 20.341], [0.925, 5.988, 18.202], [4.034, 0.227, 14.077], [9.765, 4.513, 20.337], [6.264, 3.049, 21.733], [9.765, 8.298, 21.731], [9.818, 3.653, 16.544], [1.014, 7.007, 22.104], [4.516, 0.387, 20.634], [2.758, 7.045, 20.146], [4.489, 6.121, 18.674], [1.015, 1.758, 22.105], [4.434, 7.796, 16.835], [7.998, 4.587, 16.945], [1.363, 7.554, 13.999], [2.766, 1.796, 20.152], [6.413, 3.72, 12.563], [9.84, 2.11, 18.019], [2.764, 3.051, 21.734], [0.634, 9.456, 14.544], [9.842, 8.879, 16.88], [2.863, 1.747, 17.949], [6.266, 4.517, 20.342], [6.265, 7.042, 20.148], [6.265, 1.854, 18.126], [7.824, 8.35, 18.23], [2.355, 0.799, 16.16], [8.043, 3.094, 18.368], [8.015, 0.384, 20.632], [1.014, 5.636, 20.63], [1.05, 0.561, 18.451], [6.122, 5.466, 16.96], [8.014, 1.758, 22.102], [1.016, 0.386, 20.633], [8.126, 5.874, 18.537], [8.017, 5.633, 20.63], [9.768, 7.042, 20.148], [6.264, 8.299, 21.73], [2.765, 9.77, 20.342], [5.81, 6.783, 12.778], [6.537, 5.183, 13.473], [8.38, 9.875, 14.742], [1.259, 3.109, 18.072], [6.587, 3.125, 16.401], [0.894, 10.128, 16.702], [5.142, 5.511, 14.658], [3.018, 2.491, 13.008], [3.196, 1.743, 14.617], [0.621, 5.7, 14.678], [9.246, 5.99, 14.48]]}, "run_times": ["melt and quench of 2 cells with the learned potential PET-MAD, 64 runs (155 atoms): 1,878 to 4,129 s each on 4 vCPUs (AMD EPYC, Intel Xeon).", "r²SCAN relaxation, 128 runs (155 atoms): 105 to 705 s each on 16 vCPUs (AMD EPYC, Intel Xeon).", "HSE06 single point, 4 runs (155 atoms): 358 to 824 s each on 16 vCPUs (AMD EPYC, Intel Xeon)."]}